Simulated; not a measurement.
{"formula": "CdMnSe2", "space_group": "P3m1", "property": "effective masses", "method": {"name": "r²SCAN+rVV10 without spin–orbit coupling or phonons, as the bare bands' conductivity masses, averaged over each edge's carriers at 300 K", "program": "The DFT code and BoltzTraP2 26.3.1", "known_error": "We have no test on magnets, whose masses depend strongly on the functional."}, "notes": ["A carrier's mass is the harmonic mean over directions.", "The distance to the next band is the least at one k-point, among the states within 0.1 eV of the edge.", "The masses are averaged over magnetic domains.", "The moments are held in their order, which a real crystal may have lost at 300 K. Another order, even of nearly the same energy, can halve or double a heavy mass.", "The magnetic cell is 4 times as large as the crystal's primitive cell. That folds the bands, so the next band can be the same one, brought from another wavevector.", "The remaining notes are on the crystal's structure and ground state.", "Without a U, the gap in r²SCAN+rVV10 of a compound with moments on an open d shell can be several times too narrow.", "r²SCAN+rVV10 can choose the wrong magnetic order, or give one to a crystal that really has none."], "caution": "Some of these results are doubtful; see the notes after them.", "structure": {"cell": {"a": 4.215, "c": 6.898}, "sites": [["Cd", "1a", 0, 0, 0], ["Mn", "1b", "1/3", "2/3", 0.4915], ["Se", "1a", 0, 0, 0.3829], ["Se", "1b", "1/3", "2/3", 0.8577]], "relaxed_in": "r²SCAN+rVV10", "starting_structure": "a calculated one from the Materials Project"}, "values": {"electron_mass_mₑ": 0.21, "electron_masses_by_direction_mₑ": {"in the ab plane": 0.19, "along c": 0.23}, "electron_density_of_states_mass_mₑ": 0.2, "effective_density_of_conduction_states_at_300_K_per_cm3": 2.2e+18, "distance_to_the_next_conduction_band_of_its_spin_eV": 0.72, "hole_mass_mₑ": 1.8, "hole_masses_by_direction_mₑ": {"in the ab plane": 2.5, "along c": 1.1}, "hole_density_of_states_mass_mₑ": 2.5, "effective_density_of_valence_states_at_300_K_per_cm3": 9.6e+19, "distance_to_the_next_valence_band_of_its_spin_eV": 0.02}, "ground_state": {"method": "r²SCAN+rVV10", "program": "dft", "energy_above_hull_meV_per_atom": 23, "magnetic_order": "antiferromagnetic"}, "notes_on_the_results": {"notes": ["HSE06 puts a band edge in another valley, so the masses may differ from these.", "The remaining notes are on the crystal's structure and ground state.", "A non-collinear magnetic order, of which none was calculated, is likely to be lower.", "In its magnetic order, a distortion strains the crystal by up to 0.2%, which is averaged out in the structure that is given."]}, "run_times": {"this_property": ["r²SCAN+rVV10 single point with band energies, 6 runs (16 atoms, 144 k-points, spin-polarised): from 73 s (bands at 40 k-points) to 6.1 min (bands at 320 k-points) on 16 vCPUs, summing to 18 min.", "BoltzTraP2, band interpolation and Boltzmann transport (16 atoms, 10 bands, 636 irreducible k-points): 17 s on 4 vCPUs (Intel Xeon).", "Together these used 4.8 vCPU-hours."]}}